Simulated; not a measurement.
{"formula": "KNiPO4", "space_group": "Pna2_1", "property": "Bader charges", "method": {"name": "r²SCAN+U (U = 2.4 eV on Ni), with Bader's analysis of the density", "program": "our DFT code", "known_error": "In our tests on over 100 crystals, our DFT code's and VASP's mean charges of an element differed by 0.01 e in the median, and by about 0.3 e at most, in perchlorates, where our DFT code's match a calculation with all the electrons."}, "notes": ["A Bader charge is not an oxidation state: in a salt it's usually smaller, and in an alloy it also counts how the atoms share the space.", "Our own script averages the atoms' charges, and gives any maximum of the density on a bond between two like atoms of a non-metal or metalloid to those atoms.", "The remaining notes are on the crystal's structure and ground state.", "A real form can lie above another if it is made at high pressure or temperature. DFT can also misrank two forms, as r²SCAN puts rutile above anatase, and hcp Co above bcc.", "In our tests on oxides of divalent Mn or Ni, the gap in r²SCAN with a U was mostly too narrow, by up to 1.8 eV.", "r²SCAN+U can choose the wrong magnetic order, or give one to a crystal that really has none."], "structure": {"cell": {"a": 8.653, "b": 9.251, "c": 4.906}, "sites": [["K", "4a", -0.0006, 0.1849, 0], ["Ni", "4a", 0.154, 0.5427, 0.023], ["P", "4a", 0.2095, 0.374, 0.4569], ["O", "4a", 0.0478, 0.4161, 0.3342], ["O", "4a", 0.1827, 0.9826, 0.8121], ["O", "4a", 0.2121, 0.3858, 0.7679], ["O", "4a", 0.2459, 0.2181, 0.3731]], "relaxed_in": "r²SCAN+U (U = 2.4 eV on Ni)", "starting_structure": "a measured one from the Crystallography Open Database"}, "values": {"mean_charges_e": {"K": 0.88, "Ni": 1.38, "P": 3.86, "O": -1.53}, "mean_basin_volumes_Å3": {"K": 19.8, "Ni": 10.8, "P": 2.9, "O": 16.1}}, "ground_state": {"method": "r²SCAN+U", "program": "our DFT code", "energy_above_hull_meV_per_atom": 28, "magnetic_order": "antiferromagnetic"}, "notes_on_the_results": {"notes": ["The remaining notes are on the crystal's structure and ground state.", "The crystal lies 28 meV per atom above another structure of this formula, one from OQMD in space group R-3."]}, "run_times": {"this_property": ["Our DFT code, r²SCAN+U single point with Bader charges (28 atoms, 108 k-points, spin-polarised): 2.1 min on 16 vCPUs (AMD EPYC)."]}}